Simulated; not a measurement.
{"formula": "C", "space_group": "Fd-3m", "property": "relaxed structure and ground state", "method": {"name": "r²SCAN", "program": "VASP 6.6.1", "in_general": "The crystal is relaxed with density functional theory in VASP, a plane-wave PAW code, using r²SCAN, a meta-GGA functional, with spin. DFT starts from a learned potential's guess (PET-MAD or PET-OMat) where that lies near the starting structure, and from the starting structure too where the guess goes far. A few collinear magnetic orders are tried wherever a moment survives, and the relaxation keeps the starting symmetry unless such an order lowers it. All this is at 0 K, for perfectly ordered crystals, without zero-point energy, spin–orbit coupling, a Hubbard U or long-range dispersion forces. VASP gives the energies, forces and stresses, and our own optimiser moves the atoms and the cell, with the stress corrected for the finite cutoff."}, "values": {"volume_Å3_per_atom": 5.63, "density_g_per_cm3": 3.54, "formation_energy_eV_per_atom": 0.114, "cohesive_energy_eV_per_atom": 7.5, "band_gap_eV": 4.36, "least_direct_gap_eV": 5.9, "magnetic_order": "none"}, "structure": {"origin_choice": 2, "cell": {"a": 3.559}, "sites": [["C", "8a", 0.125, 0.125, 0.125]], "relaxed_in": "r²SCAN", "starting_structure": "a measured one from the Crystallography Open Database", "before_relaxation": {"space_group": "Fd-3m", "origin_choice": 2, "cell": {"a": 3.567}, "sites": [["C", "8a", 0.125, 0.125, 0.125]]}}, "measured": ["Measured at 293 K: a = 3.567 Å (Houben et al., Journal of Applied Crystallography, 2023; COD 2300702). The relaxed volume is 0.7% smaller."], "notes_on_the_results": {"notes": ["Relaxed C: space group Fd-3m, 2 atoms in the primitive cell, 5.63 Å³ per atom, 3.54 g/cm³", "Neighbours: C has 4 C at 1.54 Å.", "Formation energy: 0.114 eV per atom, from graphite (space group P6_3/mmc).", "Magnetism: no moments survive from a start with parallel spins.", "Band gap (r²SCAN): 4.36 eV, indirect, from Γ to a point near k = (0.72, 0, 0). The least direct gap is 5.90 eV, at Γ. Here k is in the reciprocal axes of the conventional cell."]}, "run_times": {"this_calculation": ["VASP, r²SCAN single point, 2 runs (2 atoms): 8 s (12×12×12 k-mesh) and 9 s (7×7×7 k-mesh, spin-polarised, light settings) on 4 vCPUs.", "The learned potential PET-OMat, finite-difference Hessian to precondition DFT's relaxation (2 atoms): 9 s on 4 vCPUs (AMD EPYC).", "VASP, r²SCAN relaxation (2 atoms, 7×7×7 k-mesh, 2 steps): 13 s on 4 vCPUs (AMD EPYC).", "VASP, r²SCAN single point with band energies (2 atoms, 9×9×9 k-mesh, bands at 154 k-points): 18 s on 4 vCPUs (AMD EPYC).", "Together these used 3.8 vCPU-minutes."]}}